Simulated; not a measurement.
{"formula": "UN2", "space_group": "Fm-3m", "property": "spin–orbit splittings at the band edges", "method": {"name": "r²SCAN with spin–orbit coupling", "program": "dft", "known_error": "In our tests on 11 semiconductors with no atom heavier than tellurium, r²SCAN's split-off energies were typically 5% under the measured ones (in Carrier and Wei, arXiv:cond-mat/0403409), while its gaps are usually too narrow, and its spin splittings have had only one test against measurement (Sakano et al., arXiv:1205.3005)."}, "notes": ["The bands, and so the gap, were made self-consistent with spin–orbit coupling, with no atom moved.", "The crystal has an inversion, which with time reversal keeps every level twofold, so no band's spins are split.", "Coordinates of k are in the reciprocal axes of the conventional cell.", "The remaining notes are on the crystal's structure and ground state.", "In our tests against measurement, r²SCAN bound U₂N₃ too strongly, by 0.12 to 0.15 eV per atom, though it had UN's formation energy right."], "structure": {"cell": {"a": 5.264}, "sites": [["U", "4a", 0, 0, 0], ["N", "8c", 0.25, 0.25, 0.25]], "relaxed_in": "r²SCAN", "starting_structure": "a measured one from the Crystallography Open Database"}, "values": {"r²SCAN_gap_without_the_coupling_eV": 0.85, "r²SCAN_gap_with_the_coupling_eV": 0.75, "valence_top_at": "near k = (0.64, 0.64, 0)", "conduction_bottom_at": "L", "valence_spin_splitting_meV": 0, "valence_spin_splitting_coefficient_α_eV_Å": 0, "conduction_spin_splitting_meV": 0, "conduction_spin_splitting_coefficient_α_eV_Å": 0}, "ground_state": {"method": "r²SCAN", "program": "dft", "energy_above_hull_meV_per_atom": 0, "magnetic_order": "none"}, "notes_on_the_results": {"notes": ["Without the coupling, neither edge is a threefold level that lies clear of the other bands, so no split-off energy is given.", "The remaining notes are on the crystal's structure and ground state.", "At its size, the gap in r²SCAN is typically 20 to 40% too narrow, by our tests, and can be under half the real one."]}, "run_times": {"this_property": ["r²SCAN+SOC single point with band energies (3 atoms, 7×7×7 k-mesh, with a search for the band edges over many further k-points): 12 s on 4 vCPUs (AMD EPYC)."]}}